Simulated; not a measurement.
{"formula": "LaMgAl11O19", "space_group": "P6_3mc", "property": "orbital make-up of the electronic states", "method": {"name": "r²SCAN, with Löwdin's projections of the states", "program": "our DFT code", "known_error": "In our tests on 61 crystals, our DFT code and VASP agreed within 0.05 eV on a centre and 1 point on a share nine times in ten, but another choice of orbitals often changes a share by 10 to 60% of itself, and typically moves a centre by 0.1 eV, or by 0.3 for an early metal's d and 0.7 for a metal's p."}, "notes": ["Our DFT code projects the states on free atoms' orbitals, made orthogonal by Löwdin's method, and our own script averages over energy, so counts and shares are approximate.", "A shell's centre is the mean energy of the middle 80% of its filled states, over all its element's atoms, and its marks are the means around their 10% and 90% points. Its count includes its share of the bonds, so a formally empty shell has one too.", "What a shell has below the lowest energy that is counted, as in the 2s bands of N, O and F, is left out, so its count can be short.", "Energies are from the valence-band top, and states are counted down to −12 eV. A shell may have gaps between its marks, so its centre is a mean and needn't be a level. Weight in a distant band can pull a mark far out, and the centre too.", "The shares of the highest filled and the lowest empty state are means over any states that are degenerate with them. Those within 0.3 eV can differ, since a flatter band nearby can outweigh that state.", "The rest of the states lies in shells that aren't named, such as most elements' outer s, or in no orbital, as between the atoms. Most metals' empty p shells aren't projected on, so their neighbours' counts and shares take in part of that weight.", "The d shell of La is wide enough to take in part of the neighbours' states, so its weight in the filled states can be too high.", "The f shell of La is empty in the free atom, so its count is mixed in from other states, and its weight in the filled states depends much on the projection.", "r²SCAN puts the empty f levels of La too low, so their share of the lowest empty states can be too high.", "The remaining notes are on the crystal's structure and ground state.", "The gap in r²SCAN is typically 20 to 30% too narrow, by our tests."], "values": {"filled_shells": {"La 5d": {"electrons_per_atom": 1.1, "centre_eV": -2.3, "lower_mark_eV": -4.8, "upper_mark_eV": -0.6}, "La 4f": {"electrons_per_atom": 0.2, "centre_eV": -1.35, "lower_mark_eV": -4.2, "upper_mark_eV": -0.2}, "Al 3p": {"electrons_per_atom": 0.7, "centre_eV": -3.66, "lower_mark_eV": -5.5, "upper_mark_eV": -1.6}, "O 2p": {"electrons_per_atom": 5.2, "centre_eV": -2.48, "lower_mark_eV": -5.3, "upper_mark_eV": -0.6}}, "shares_within_0.3_eV_of_the_valence_band_top_percent": {"O 2p": 96, "La 4f": 1, "Al 3p": 1, "the rest": 2}, "shares_within_0.3_eV_of_the_conduction_band_bottom_percent": {"La 4f": 97, "La 5d": 1, "O 2p": 1, "the rest": 1}, "shares_of_the_highest_filled_state_percent": {"O 2p": 97, "Al 3p": 1, "the rest": 2}, "shares_of_the_lowest_empty_state_percent": {"La 4f": 97, "Al 3p": 1, "O 2p": 1, "the rest": 1}}, "structure": {"cell": {"a": 5.587, "c": 22.082}, "sites": [["La", "2b", "1/3", "2/3", 0.0005], ["Mg", "2b", "1/3", "2/3", 0.2759], ["Al", "2a", 0, 0, 0.252], ["Al", "2a", 0, 0, 0.4859], ["Al", "2b", "1/3", "2/3", 0.4374], ["Al", "2b", "1/3", "2/3", 0.5585], ["Al", "2b", "1/3", "2/3", 0.7233], ["Al", "6c", 0.1668, 0.8332, 0.8561], ["Al", "6c", 0.1685, 0.8315, 0.1411], ["O", "2a", 0, 0, 0.1037], ["O", "2a", 0, 0, 0.4026], ["O", "2b", "1/3", "2/3", 0.1871], ["O", "2b", "1/3", "2/3", 0.8051], ["O", "6c", 0.148, 0.852, 0.3054], ["O", "6c", 0.1566, 0.8434, 0.6983], ["O", "6c", 0.1805, 0.8195, 0.4981], ["O", "6c", 0.4935, 0.5065, 0.9002], ["O", "6c", 0.4963, 0.5037, 0.0972]], "relaxed_in": "r²SCAN", "starting_structure": "a calculated one from the Materials Project"}, "ground_state": {"method": "r²SCAN", "program": "our DFT code", "energy_above_hull_meV_per_atom": 0, "magnetic_order": "none"}, "run_times": {"this_property": ["Our DFT code, r²SCAN single point with density of states (64 atoms, 75 k-points, 432-point k-mesh for the density of states): 2.4 min on 16 vCPUs (AMD EPYC)."]}}